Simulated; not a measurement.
{"formula": "SrPb", "space_group": "Cmcm", "property": "optical response and colour of a metal", "method": {"name": "r²SCAN", "program": "dft", "known_error": "In our tests on 21 metals, its reflectance near 633 nm missed the measured one by 4 percentage points in the median, but by 19 to 28 in copper, TiN and AuAl₂, and in an earlier test by 38 in VN."}, "notes": ["The spectrum is that of independent particles, without local fields or spin–orbit coupling. The free electrons' damping isn't calculated, but taken as 0.1 eV. The transitions between bands are smeared by 0.1 eV, and their lifetimes, which would smooth peaks and dips, are left out.", "A reflectance is a flat surface's at normal incidence, and the colour is that of its mirror reflection in daylight. They and ε are means over polarisations. The film is free-standing and has that mean ε, and the sunlight is AM1.5G. The sphere is far smaller than the wavelength, and a value for a range is a mean over photon energy.", "The lowest plasmon is taken as the first energy at which ε₁ rises through zero with an ε₂ under 2, or under 5 if that zero is sharp. The strongest peak of energy loss can lie far higher. Over 8 eV ε₁ often grazes zero, so the plasmon can be many eV wide, and another zero could have counted. Its energy hasn't been tested against measurement."], "caution": "The crystal's structure or ground state is in some doubt; see the notes after the results.", "structure": {"cell": {"a": 5.112, "b": 12.251, "c": 4.667}, "sites": [["Sr", "4c", 0, 0.1326, 0.25], ["Pb", "4c", 0, 0.4157, 0.25]], "relaxed_in": "r²SCAN", "starting_structure": "a measured one from the Crystallography Open Database"}, "values": {"unscreened_plasma_energy_of_free_electrons_eV": 2.89, "least_unscreened_plasma_energy_over_polarisations_eV": 2.08, "polarisation_of_plasmon_and_onset": "along c", "lowest_plasmon_eV": 10.51, "interband_onset_eV": null, "reflectance_percent": {"450 nm": 53, "550 nm": 49, "633 nm": 48, "650 nm": 47}, "permittivity_at_633_nm": {"ε1": 13, "ε2": 22}, "interband_ε2": {"0.5 eV": 6.8, "0.75 eV": 4.8, "1 eV": 5.0, "1.25 eV": 6.4, "1.5 eV": 9.0, "2 eV": 23, "3 eV": 13, "5 eV": 4.9}, "colour_CIELAB": {"L*": 76, "a*": 0, "b*": -3, "C*": 3}, "sunlight_absorbed_by_an_opaque_piece_percent": 55, "daylight_through_a_10_nm_film_percent": 23, "width_of_hyperbolic_range_eV": 0.16, "absorption_of_a_small_sphere_in_water_um2_per_um3": {"400 to 700 nm": 13, "700 to 1350 nm": 3.8}, "mean_interband_ε2_from_800_to_2500_nm": 6.1}, "ground_state": {"method": "r²SCAN", "program": "dft", "energy_above_hull_meV_per_atom": 0, "magnetic_order": "none"}, "notes_on_the_results": {"notes": ["The free electrons' plasma energy is 2.89 eV (2.9 along a, 2.1 along b and 3.5 along c). The plasmon is given for light polarised along c, where the crystal conducts best. That polarisation's ε₁ first rises through zero at 0.81 eV, but with an ε₂ of 5.4 that is too damped to count as a plasmon. The lowest zero that is sharp, or has little loss, is the plasmon at 10.51 eV.", "Up to 8 eV, the mean ε₂ of the transitions between bands has a local peak of 23 at 2.0 eV. For light polarised along c, the ε₂ of the transitions between bands is already over 1 at 0.3 eV, the lowest energy that is looked at, so no onset is given. A clear window, in which it stays under 1 just above the plasmon, is looked for only where the plasmon lies under 5 eV.", "At 633 nm, by axis, ε is 7.9 + 8.4i along a, 15 + 23i along b and 15 + 35i along c. Depending on the polarisation, it reflects 34% along a, 51% along b and 58% along c, a contrast of 25 points by the unrounded values.", "Between 0.5 and 5 eV, a small sphere of it in water absorbs with its most prominent peak at 0.84 eV, where its cross-section for each volume is 12 μm² per μm³ and ε is −3.4 + 3.9i for the polarisation that absorbs most. By 5 eV that cross-section has risen further, to 101. The sphere's plasmon needs ε₁ near −3.5 and a small ε₂.", "From 0.66 eV to 0.82 eV the crystal is hyperbolic: ε₁ is negative for one polarisation and positive for another, and in both larger in size than ε₂. The loss matters least at 0.77 eV, where ε is −6.3 + 4.9i along a, 11 + 8.8i along b and −2.5 + 5.9i along c. Its lower end is set by the positive ε₁, and just beyond it ε is 8.9 + 9.0i along b. Its upper end is set by the negative ε₁, and just beyond it ε is −3.8 + 4.0i along a.", "The remaining notes are on the crystal's structure and ground state.", "Only estimates put some other structures of this formula higher, so one may still be lower. They rest partly on a stored DFT result in the DFT code's r²SCAN+rVV10, shifted by a fit to the scale of the DFT code's r²SCAN, and partly on a structure that a learned potential relaxed, and DFT didn't."]}, "run_times": {"this_property": ["r²SCAN single point with independent-particle optics (4 atoms, 400 k-points, 50 empty bands): 12 min on 4 vCPUs (AMD EPYC)."]}}